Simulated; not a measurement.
{"series": "on α-cristobalite SiO₂(101) with 4.9 single silanols per nm²: first MMe₃ binds at O–H and loses Me as CH₄; and in this step the radical OH replaces the grafted group's Me, which leaves as a radical", "what_changes": "the central atom M", "about": "These values are gathered from the members' own records, and the series may have further members that aren't given here. A pair of members is compared in the methods that have both. The methods disagree on it if two put it in opposite orders, each by more than any stated margin, and it's otherwise too close to tell if one is within that margin. Signs are counted likewise. A percentage is null where the mean size is within the margin. Agreement between methods doesn't show that they're right.", "quantities": [{"quantity": "the barrier from the lowest earlier minimum on the surface to the saddle, in eV", "methods_and_checks": [{"for": ["Al", "In"], "about": "Plane-wave PAW DFT on slabs in VASP 6.6.1, with no zero-point terms. A learned potential proposed the structures, r²SCAN+rVV10 converged them, and any other method is a single point on those. This sort of step hasn't been checked against measurements. Where 17 of our saddles' energies from the gas were set against experiments, mostly for small molecules on silicon and metals, r²SCAN+rVV10 was off by 0.38 eV on average (70% of their mean size), and too low in 16. On the same structures the error was 0.30 eV (55%) in rev-vdW-DF2, 0.28 eV (51%) in RPBE. These checks, and any counts of repeated searches, are from calculations in our DFT code, another code. On our DFT code's structures for 81 cases, VASP's barriers and energies differed from that code's by a mean 0.016 eV in r²SCAN+rVV10 (1.4% of their mean size), by 0.009 eV or less in HSE06-D3(BJ) and RPBE (under 1%), and by 0.031 eV in rev-vdW-DF2 (3%). In the 38 quickest of 64 cases that were repeated whole, r²SCAN+rVV10's values differed by a median 0.013 eV (1%). But three of those searches ended with another path or site, and had values up to fourfold, or 1.5 eV, apart. RPBE has no dispersion term, so can put a state that dispersion binds, as it does a large adsorbed molecule, far too high. The methods' agreement is therefore also counted without it. A value “on a cluster” is a hybrid's on the slab, corrected to the named method on a cluster that is cut from it, and so isn't independent of that hybrid's."}, {"for": ["Ga"], "about": "Plane-wave PAW DFT on slabs in VASP 6.6.1, with no zero-point terms. A learned potential proposed the structures, r²SCAN+rVV10 converged them, and any other method is a single point on those. This sort of step hasn't been checked against measurements. Where 17 of our saddles' energies from the gas were set against experiments, mostly for small molecules on silicon and metals, r²SCAN+rVV10 was off by 0.38 eV on average (70% of their mean size), and too low in 16. On the same structures the error was 0.30 eV (55%) in rev-vdW-DF2, 0.28 eV (51%) in RPBE. These checks, and any counts of repeated searches, are from calculations in our DFT code, another code. On our DFT code's structures for 81 cases, VASP's barriers and energies differed from that code's by a mean 0.016 eV in r²SCAN+rVV10 (1.4% of their mean size), by 0.009 eV or less in HSE06-D3(BJ) and RPBE (under 1%), and by 0.031 eV in rev-vdW-DF2 (3%). In the 38 quickest of 64 cases that were repeated whole, r²SCAN+rVV10's values differed by a median 0.013 eV (1%). But three of those searches ended with another path or site, and had values up to fourfold, or 1.5 eV, apart. RPBE has no dispersion term, so can put a state that dispersion binds, as it does a large adsorbed molecule, far too high. The methods' agreement is therefore also counted without it."}], "members": [{"member": "Al", "note": "Its own record lists a doubt.", "r²SCAN+rVV10": 0.12, "CCSD(T) on a cluster": 0.07, "HSE06-D3(BJ)": 0.1, "rev-vdW-DF2": 0.15, "RPBE": 0.09, "ωB97M-V on a cluster": 0.07}, {"member": "Ga", "note": "Its own record lists a doubt. Its radical was aimed by rule. It takes a hydrogen bond from an OH at the path's start and at its top saddle.", "r²SCAN+rVV10": 0.11, "HSE06-D3(BJ)": 0.15, "rev-vdW-DF2": 0.02, "RPBE": 0.03}, {"member": "In", "note": "A path with no barrier was found."}], "agreement": {"margin": 0.03, "all methods but CCSD(T) on a cluster and RPBE and ωB97M-V on a cluster": {"on_each_member's_sign": {"agree": 1, "disagree": 0, "too_close_to_tell": 1}, "on_each_pair's_order": {"agree": 0, "disagree": 1}}, "all methods": {"on_each_member's_sign": {"agree": 1, "disagree": 0, "too_close_to_tell": 1}, "on_each_pair's_order": {"agree": 0, "disagree": 1}}, "HSE06-D3(BJ) against r²SCAN+rVV10": {"on_each_member's_sign": {"agree": 2, "disagree": 0}, "on_each_pair's_order": {"agree": 0, "disagree": 0, "too_close_to_tell": 1}, "mean_difference": 0.01, "mean_absolute_difference_as_percent_of_the_mean_size": 26.1, "mean_absolute_difference_in_changes_between_members_as_percent_of_their_mean_size": null}, "rev-vdW-DF2 against r²SCAN+rVV10": {"on_each_member's_sign": {"agree": 1, "disagree": 0, "too_close_to_tell": 1}, "on_each_pair's_order": {"agree": 0, "disagree": 0, "too_close_to_tell": 1}, "mean_difference": -0.03, "mean_absolute_difference_as_percent_of_the_mean_size": 52.2, "mean_absolute_difference_in_changes_between_members_as_percent_of_their_mean_size": null}, "RPBE against r²SCAN+rVV10": {"on_each_member's_sign": {"agree": 1, "disagree": 0, "too_close_to_tell": 1}, "on_each_pair's_order": {"agree": 0, "disagree": 0, "too_close_to_tell": 1}, "mean_difference": -0.055, "mean_absolute_difference_as_percent_of_the_mean_size": 47.8, "mean_absolute_difference_in_changes_between_members_as_percent_of_their_mean_size": null}}}, {"quantity": "the largest rise on the whole way from the reactants to the products, any desorption included, in eV", "methods_and_checks": [{"for": ["Al", "In"], "about": "Plane-wave PAW DFT on slabs in VASP 6.6.1, with no zero-point terms. A learned potential proposed the structures, r²SCAN+rVV10 converged them, and any other method is a single point on those. This sort of step hasn't been checked against measurements. Where 17 of our saddles' energies from the gas were set against experiments, mostly for small molecules on silicon and metals, r²SCAN+rVV10 was off by 0.38 eV on average (70% of their mean size), and too low in 16. On the same structures the error was 0.30 eV (55%) in rev-vdW-DF2, 0.28 eV (51%) in RPBE. These checks, and any counts of repeated searches, are from calculations in our DFT code, another code. On our DFT code's structures for 81 cases, VASP's barriers and energies differed from that code's by a mean 0.016 eV in r²SCAN+rVV10 (1.4% of their mean size), by 0.009 eV or less in HSE06-D3(BJ) and RPBE (under 1%), and by 0.031 eV in rev-vdW-DF2 (3%). In the 38 quickest of 64 cases that were repeated whole, r²SCAN+rVV10's values differed by a median 0.013 eV (1%). But three of those searches ended with another path or site, and had values up to fourfold, or 1.5 eV, apart. RPBE has no dispersion term, so can put a state that dispersion binds, as it does a large adsorbed molecule, far too high. The methods' agreement is therefore also counted without it. A value “on a cluster” is a hybrid's on the slab, corrected to the named method on a cluster that is cut from it, and so isn't independent of that hybrid's."}, {"for": ["Ga"], "about": "Plane-wave PAW DFT on slabs in VASP 6.6.1, with no zero-point terms. A learned potential proposed the structures, r²SCAN+rVV10 converged them, and any other method is a single point on those. This sort of step hasn't been checked against measurements. Where 17 of our saddles' energies from the gas were set against experiments, mostly for small molecules on silicon and metals, r²SCAN+rVV10 was off by 0.38 eV on average (70% of their mean size), and too low in 16. On the same structures the error was 0.30 eV (55%) in rev-vdW-DF2, 0.28 eV (51%) in RPBE. These checks, and any counts of repeated searches, are from calculations in our DFT code, another code. On our DFT code's structures for 81 cases, VASP's barriers and energies differed from that code's by a mean 0.016 eV in r²SCAN+rVV10 (1.4% of their mean size), by 0.009 eV or less in HSE06-D3(BJ) and RPBE (under 1%), and by 0.031 eV in rev-vdW-DF2 (3%). In the 38 quickest of 64 cases that were repeated whole, r²SCAN+rVV10's values differed by a median 0.013 eV (1%). But three of those searches ended with another path or site, and had values up to fourfold, or 1.5 eV, apart. RPBE has no dispersion term, so can put a state that dispersion binds, as it does a large adsorbed molecule, far too high. The methods' agreement is therefore also counted without it."}], "members": [{"member": "Al", "note": "Its own record lists a doubt.", "r²SCAN+rVV10": 0.21, "CCSD(T) on a cluster": 0.2, "HSE06-D3(BJ)": 0.22, "rev-vdW-DF2": 0.21, "RPBE": 0.09, "ωB97M-V on a cluster": 0.22}, {"member": "Ga", "note": "Its own record lists a doubt. Its radical was aimed by rule. It takes a hydrogen bond from an OH at the path's start and at its top saddle.", "r²SCAN+rVV10": 0.22, "HSE06-D3(BJ)": 0.23, "rev-vdW-DF2": 0.33, "RPBE": 0.17}, {"member": "In", "note": "A path with no barrier was found. The rise from the adsorbed complex is unknown."}], "agreement": {"margin": 0.03, "all methods but CCSD(T) on a cluster and RPBE and ωB97M-V on a cluster": {"on_each_member's_sign": {"agree": 2, "disagree": 0}, "on_each_pair's_order": {"agree": 0, "disagree": 0, "too_close_to_tell": 1}}, "all methods": {"on_each_member's_sign": {"agree": 2, "disagree": 0}, "on_each_pair's_order": {"agree": 0, "disagree": 0, "too_close_to_tell": 1}}, "HSE06-D3(BJ) against r²SCAN+rVV10": {"on_each_member's_sign": {"agree": 2, "disagree": 0}, "on_each_pair's_order": {"agree": 0, "disagree": 0, "too_close_to_tell": 1}, "mean_difference": 0.01, "mean_absolute_difference_as_percent_of_the_mean_size": 4.7, "mean_absolute_difference_in_changes_between_members_as_percent_of_their_mean_size": null}, "rev-vdW-DF2 against r²SCAN+rVV10": {"on_each_member's_sign": {"agree": 2, "disagree": 0}, "on_each_pair's_order": {"agree": 0, "disagree": 0, "too_close_to_tell": 1}, "mean_difference": 0.055, "mean_absolute_difference_as_percent_of_the_mean_size": 25.6, "mean_absolute_difference_in_changes_between_members_as_percent_of_their_mean_size": null}, "RPBE against r²SCAN+rVV10": {"on_each_member's_sign": {"agree": 2, "disagree": 0}, "on_each_pair's_order": {"agree": 0, "disagree": 0, "too_close_to_tell": 1}, "mean_difference": -0.085, "mean_absolute_difference_as_percent_of_the_mean_size": 39.5, "mean_absolute_difference_in_changes_between_members_as_percent_of_their_mean_size": null}}}, {"quantity": "the saddle's energy from the gas, in eV", "methods_and_checks": [{"for": ["Al", "In"], "about": "Plane-wave PAW DFT on slabs in VASP 6.6.1, with no zero-point terms. A learned potential proposed the structures, r²SCAN+rVV10 converged them, and any other method is a single point on those. This sort of step hasn't been checked against measurements. Where 17 of our saddles' energies from the gas were set against experiments, mostly for small molecules on silicon and metals, r²SCAN+rVV10 was off by 0.38 eV on average (70% of their mean size), and too low in 16. On the same structures the error was 0.30 eV (55%) in rev-vdW-DF2, 0.28 eV (51%) in RPBE. These checks, and any counts of repeated searches, are from calculations in our DFT code, another code. On our DFT code's structures for 81 cases, VASP's barriers and energies differed from that code's by a mean 0.016 eV in r²SCAN+rVV10 (1.4% of their mean size), by 0.009 eV or less in HSE06-D3(BJ) and RPBE (under 1%), and by 0.031 eV in rev-vdW-DF2 (3%). In the 38 quickest of 64 cases that were repeated whole, r²SCAN+rVV10's values differed by a median 0.013 eV (1%). But three of those searches ended with another path or site, and had values up to fourfold, or 1.5 eV, apart. RPBE has no dispersion term, so can put a state that dispersion binds, as it does a large adsorbed molecule, far too high. The methods' agreement is therefore also counted without it. A value “on a cluster” is a hybrid's on the slab, corrected to the named method on a cluster that is cut from it, and so isn't independent of that hybrid's."}, {"for": ["Ga"], "about": "Plane-wave PAW DFT on slabs in VASP 6.6.1, with no zero-point terms. A learned potential proposed the structures, r²SCAN+rVV10 converged them, and any other method is a single point on those. This sort of step hasn't been checked against measurements. Where 17 of our saddles' energies from the gas were set against experiments, mostly for small molecules on silicon and metals, r²SCAN+rVV10 was off by 0.38 eV on average (70% of their mean size), and too low in 16. On the same structures the error was 0.30 eV (55%) in rev-vdW-DF2, 0.28 eV (51%) in RPBE. These checks, and any counts of repeated searches, are from calculations in our DFT code, another code. On our DFT code's structures for 81 cases, VASP's barriers and energies differed from that code's by a mean 0.016 eV in r²SCAN+rVV10 (1.4% of their mean size), by 0.009 eV or less in HSE06-D3(BJ) and RPBE (under 1%), and by 0.031 eV in rev-vdW-DF2 (3%). In the 38 quickest of 64 cases that were repeated whole, r²SCAN+rVV10's values differed by a median 0.013 eV (1%). But three of those searches ended with another path or site, and had values up to fourfold, or 1.5 eV, apart. RPBE has no dispersion term, so can put a state that dispersion binds, as it does a large adsorbed molecule, far too high. The methods' agreement is therefore also counted without it."}], "members": [{"member": "Al", "note": "Its own record lists a doubt.", "r²SCAN+rVV10": -2.16, "CCSD(T) on a cluster": -1.99, "HSE06-D3(BJ)": -2.02, "rev-vdW-DF2": -2.22, "RPBE": -2.06, "ωB97M-V on a cluster": -1.98}, {"member": "Ga", "note": "Its own record lists a doubt. Its radical was aimed by rule. It takes a hydrogen bond from an OH at the path's start and at its top saddle.", "r²SCAN+rVV10": -1.63, "HSE06-D3(BJ)": -1.47, "rev-vdW-DF2": -1.77, "RPBE": -1.59}, {"member": "In", "note": "A path with no barrier was found."}], "agreement": {"margin": 0.03, "all methods but CCSD(T) on a cluster and RPBE and ωB97M-V on a cluster": {"on_each_member's_sign": {"agree": 2, "disagree": 0}, "on_each_pair's_order": {"agree": 1, "disagree": 0}}, "all methods": {"on_each_member's_sign": {"agree": 2, "disagree": 0}, "on_each_pair's_order": {"agree": 1, "disagree": 0}}, "HSE06-D3(BJ) against r²SCAN+rVV10": {"on_each_member's_sign": {"agree": 2, "disagree": 0}, "on_each_pair's_order": {"agree": 1, "disagree": 0}, "mean_difference": 0.15, "mean_absolute_difference_as_percent_of_the_mean_size": 7.9, "mean_absolute_difference_in_changes_between_members_as_percent_of_their_mean_size": 3.8}, "rev-vdW-DF2 against r²SCAN+rVV10": {"on_each_member's_sign": {"agree": 2, "disagree": 0}, "on_each_pair's_order": {"agree": 1, "disagree": 0}, "mean_difference": -0.1, "mean_absolute_difference_as_percent_of_the_mean_size": 5.3, "mean_absolute_difference_in_changes_between_members_as_percent_of_their_mean_size": 15.1}, "RPBE against r²SCAN+rVV10": {"on_each_member's_sign": {"agree": 2, "disagree": 0}, "on_each_pair's_order": {"agree": 1, "disagree": 0}, "mean_difference": 0.07, "mean_absolute_difference_as_percent_of_the_mean_size": 3.7, "mean_absolute_difference_in_changes_between_members_as_percent_of_their_mean_size": 11.3}}}, {"quantity": "the adsorption energy, in eV", "methods_and_checks": [{"for": ["Al", "In"], "about": "Plane-wave PAW DFT on slabs in VASP 6.6.1, with no zero-point terms. A learned potential proposed the structures, r²SCAN+rVV10 converged them, and any other method is a single point on those. This sort of step hasn't been checked against measurements. Where 17 of our saddles' energies from the gas were set against experiments, mostly for small molecules on silicon and metals, r²SCAN+rVV10 was off by 0.38 eV on average (70% of their mean size), and too low in 16. On the same structures the error was 0.30 eV (55%) in rev-vdW-DF2, 0.28 eV (51%) in RPBE. These checks, and any counts of repeated searches, are from calculations in our DFT code, another code. On our DFT code's structures for 81 cases, VASP's barriers and energies differed from that code's by a mean 0.016 eV in r²SCAN+rVV10 (1.4% of their mean size), by 0.009 eV or less in HSE06-D3(BJ) and RPBE (under 1%), and by 0.031 eV in rev-vdW-DF2 (3%). In the 38 quickest of 64 cases that were repeated whole, r²SCAN+rVV10's values differed by a median 0.013 eV (1%). But three of those searches ended with another path or site, and had values up to fourfold, or 1.5 eV, apart. RPBE has no dispersion term, so can put a state that dispersion binds, as it does a large adsorbed molecule, far too high. The methods' agreement is therefore also counted without it. A value “on a cluster” is a hybrid's on the slab, corrected to the named method on a cluster that is cut from it, and so isn't independent of that hybrid's."}, {"for": ["Ga"], "about": "Plane-wave PAW DFT on slabs in VASP 6.6.1, with no zero-point terms. A learned potential proposed the structures, r²SCAN+rVV10 converged them, and any other method is a single point on those. This sort of step hasn't been checked against measurements. Where 17 of our saddles' energies from the gas were set against experiments, mostly for small molecules on silicon and metals, r²SCAN+rVV10 was off by 0.38 eV on average (70% of their mean size), and too low in 16. On the same structures the error was 0.30 eV (55%) in rev-vdW-DF2, 0.28 eV (51%) in RPBE. These checks, and any counts of repeated searches, are from calculations in our DFT code, another code. On our DFT code's structures for 81 cases, VASP's barriers and energies differed from that code's by a mean 0.016 eV in r²SCAN+rVV10 (1.4% of their mean size), by 0.009 eV or less in HSE06-D3(BJ) and RPBE (under 1%), and by 0.031 eV in rev-vdW-DF2 (3%). In the 38 quickest of 64 cases that were repeated whole, r²SCAN+rVV10's values differed by a median 0.013 eV (1%). But three of those searches ended with another path or site, and had values up to fourfold, or 1.5 eV, apart. RPBE has no dispersion term, so can put a state that dispersion binds, as it does a large adsorbed molecule, far too high. The methods' agreement is therefore also counted without it."}], "members": [{"member": "Al", "note": "Its own record lists a doubt. In its adsorbed state the surface is already a radical, so the gas has begun to react.", "r²SCAN+rVV10": -2.29, "CCSD(T) on a cluster": -2.05, "HSE06-D3(BJ)": -2.13, "rev-vdW-DF2": -2.37, "RPBE": -2.15, "ωB97M-V on a cluster": -2.05}, {"member": "Ga", "note": "Its own record lists a doubt. Its radical was aimed by rule. It takes a hydrogen bond from an OH at the path's start and at its top saddle. In its adsorbed state the surface is already a radical, so the gas has begun to react.", "r²SCAN+rVV10": -1.73, "HSE06-D3(BJ)": -1.62, "rev-vdW-DF2": -1.79, "RPBE": -1.61}, {"member": "In", "note": "Its own record lists a doubt. In its adsorbed state the surface is already a radical, so the gas has begun to react.", "r²SCAN+rVV10": -1.56, "HSE06-D3(BJ)": -1.42, "rev-vdW-DF2": -1.6, "RPBE": -1.42, "ωB97M-V on a cluster": -1.32}], "agreement": {"margin": 0.03, "all methods but CCSD(T) on a cluster and RPBE and ωB97M-V on a cluster": {"on_each_member's_sign": {"agree": 3, "disagree": 0}, "on_each_pair's_order": {"agree": 3, "disagree": 0}}, "all methods": {"on_each_member's_sign": {"agree": 3, "disagree": 0}, "on_each_pair's_order": {"agree": 3, "disagree": 0}}, "HSE06-D3(BJ) against r²SCAN+rVV10": {"on_each_member's_sign": {"agree": 3, "disagree": 0}, "on_each_pair's_order": {"agree": 3, "disagree": 0}, "mean_difference": 0.137, "mean_absolute_difference_as_percent_of_the_mean_size": 7.3, "mean_absolute_difference_in_changes_between_members_as_percent_of_their_mean_size": 6.8}, "rev-vdW-DF2 against r²SCAN+rVV10": {"on_each_member's_sign": {"agree": 3, "disagree": 0}, "on_each_pair's_order": {"agree": 3, "disagree": 0}, "mean_difference": -0.06, "mean_absolute_difference_as_percent_of_the_mean_size": 3.2, "mean_absolute_difference_in_changes_between_members_as_percent_of_their_mean_size": 5.5}, "RPBE against r²SCAN+rVV10": {"on_each_member's_sign": {"agree": 3, "disagree": 0}, "on_each_pair's_order": {"agree": 3, "disagree": 0}, "mean_difference": 0.133, "mean_absolute_difference_as_percent_of_the_mean_size": 7.2, "mean_absolute_difference_in_changes_between_members_as_percent_of_their_mean_size": 2.7}, "ωB97M-V on a cluster against r²SCAN+rVV10": {"on_each_member's_sign": {"agree": 2, "disagree": 0}, "on_each_pair's_order": {"agree": 1, "disagree": 0}, "mean_difference": 0.24, "mean_absolute_difference_as_percent_of_the_mean_size": 12.5, "mean_absolute_difference_in_changes_between_members_as_percent_of_their_mean_size": 0.0}}}, {"quantity": "the reaction energy, in eV", "methods_and_checks": [{"for": ["Al", "In"], "about": "Plane-wave PAW DFT on slabs in VASP 6.6.1, with no zero-point terms. A learned potential proposed the structures, r²SCAN+rVV10 converged them, and any other method is a single point on those. This sort of step hasn't been checked against measurements. Where 17 of our saddles' energies from the gas were set against experiments, mostly for small molecules on silicon and metals, r²SCAN+rVV10 was off by 0.38 eV on average (70% of their mean size), and too low in 16. On the same structures the error was 0.30 eV (55%) in rev-vdW-DF2, 0.28 eV (51%) in RPBE. These checks, and any counts of repeated searches, are from calculations in our DFT code, another code. On our DFT code's structures for 81 cases, VASP's barriers and energies differed from that code's by a mean 0.016 eV in r²SCAN+rVV10 (1.4% of their mean size), by 0.009 eV or less in HSE06-D3(BJ) and RPBE (under 1%), and by 0.031 eV in rev-vdW-DF2 (3%). In the 38 quickest of 64 cases that were repeated whole, r²SCAN+rVV10's values differed by a median 0.013 eV (1%). But three of those searches ended with another path or site, and had values up to fourfold, or 1.5 eV, apart. RPBE has no dispersion term, so can put a state that dispersion binds, as it does a large adsorbed molecule, far too high. The methods' agreement is therefore also counted without it. A value “on a cluster” is a hybrid's on the slab, corrected to the named method on a cluster that is cut from it, and so isn't independent of that hybrid's."}, {"for": ["Ga"], "about": "Plane-wave PAW DFT on slabs in VASP 6.6.1, with no zero-point terms. A learned potential proposed the structures, r²SCAN+rVV10 converged them, and any other method is a single point on those. This sort of step hasn't been checked against measurements. Where 17 of our saddles' energies from the gas were set against experiments, mostly for small molecules on silicon and metals, r²SCAN+rVV10 was off by 0.38 eV on average (70% of their mean size), and too low in 16. On the same structures the error was 0.30 eV (55%) in rev-vdW-DF2, 0.28 eV (51%) in RPBE. These checks, and any counts of repeated searches, are from calculations in our DFT code, another code. On our DFT code's structures for 81 cases, VASP's barriers and energies differed from that code's by a mean 0.016 eV in r²SCAN+rVV10 (1.4% of their mean size), by 0.009 eV or less in HSE06-D3(BJ) and RPBE (under 1%), and by 0.031 eV in rev-vdW-DF2 (3%). In the 38 quickest of 64 cases that were repeated whole, r²SCAN+rVV10's values differed by a median 0.013 eV (1%). But three of those searches ended with another path or site, and had values up to fourfold, or 1.5 eV, apart. RPBE has no dispersion term, so can put a state that dispersion binds, as it does a large adsorbed molecule, far too high. The methods' agreement is therefore also counted without it."}], "members": [{"member": "Al", "note": "Its own record lists a doubt.", "r²SCAN+rVV10": -2.49, "HSE06-D3(BJ)": -2.29, "rev-vdW-DF2": -2.47, "RPBE": -2.38}, {"member": "Ga", "note": "Its own record lists a doubt. Its radical was aimed by rule. It takes a hydrogen bond from an OH at the path's start and at its top saddle.", "r²SCAN+rVV10": -1.72, "HSE06-D3(BJ)": -1.58, "rev-vdW-DF2": -1.7, "RPBE": -1.68}, {"member": "In", "note": "Its own record lists a doubt.", "r²SCAN+rVV10": -1.53, "HSE06-D3(BJ)": -1.37, "rev-vdW-DF2": -1.49, "RPBE": -1.53}], "agreement": {"margin": 0.03, "all methods but RPBE": {"on_each_member's_sign": {"agree": 3, "disagree": 0}, "on_each_pair's_order": {"agree": 3, "disagree": 0}}, "all methods": {"on_each_member's_sign": {"agree": 3, "disagree": 0}, "on_each_pair's_order": {"agree": 3, "disagree": 0}}, "HSE06-D3(BJ) against r²SCAN+rVV10": {"on_each_member's_sign": {"agree": 3, "disagree": 0}, "on_each_pair's_order": {"agree": 3, "disagree": 0}, "mean_difference": 0.167, "mean_absolute_difference_as_percent_of_the_mean_size": 8.7, "mean_absolute_difference_in_changes_between_members_as_percent_of_their_mean_size": 6.3}, "rev-vdW-DF2 against r²SCAN+rVV10": {"on_each_member's_sign": {"agree": 3, "disagree": 0}, "on_each_pair's_order": {"agree": 3, "disagree": 0}, "mean_difference": 0.0267, "mean_absolute_difference_as_percent_of_the_mean_size": 1.4, "mean_absolute_difference_in_changes_between_members_as_percent_of_their_mean_size": 2.1}, "RPBE against r²SCAN+rVV10": {"on_each_member's_sign": {"agree": 3, "disagree": 0}, "on_each_pair's_order": {"agree": 3, "disagree": 0}, "mean_difference": 0.05, "mean_absolute_difference_as_percent_of_the_mean_size": 2.6, "mean_absolute_difference_in_changes_between_members_as_percent_of_their_mean_size": 11.5}}}]}